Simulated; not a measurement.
{"material": "amorphous Al₀.₆Ta₀.₄O₁.₉ on Ge", "family": "amorphous insulators on silicon, germanium and other cubic channels", "design": {"channel": "Ge", "host": "Al", "guest": "Ta", "share": 0.4, "nitrogen": 0}, "what": "band alignment of amorphous Al₀.₆Ta₀.₄O₁.₉ and Ge(001), as the mean of 10 stacks", "method": "A stack is periodic, with two abrupt interfaces on Ge(001), and has no native oxide, interlayer, hydrogen or fixed charge. The insulator has just enough extra anions to take the electrons of the faces' cut bonds. The insulator was melted and quenched between the faces by the learned potential PET-MAD, with every mass set to 25 u, under restraints that keep the channel whole, its back bonds free of anions, the anions apart and the film unpolarised. Then r²SCAN relaxed it for up to about eight steps at one k-point, with the channel's inner planes held, and lined up the two sides by the potentials at their atoms. The insulator's edges are medians over 6 cells of the glass alone, which PET-MAD quenched and r²SCAN relaxed. They are from PBE0 with 1/ε∞ of exact exchange, in one snapshot of PET-MAD's zero-point and 300 K vibrations. The channel's edges are HSE06's at r²SCAN's lattice, with the valence edge raised as spin–orbit coupling raises r²SCAN's. The code is our DFT code, but for the channel's lattice and spin–orbit shift and the glass's ε∞, which are VASP's. The optical permittivity is from r²SCAN in VASP.", "check_against_measurements": {"summary": "This method failed its check, against internal photoemission from one group on 12 channels and photoemission from seven groups on silicon. Between channels, a change in the insulator's conduction edge over the channel's valence edge was 0.68 eV off (root mean square), where 0.5 was allowed and predicting no change gives 0.70. A change of insulator was 0.69 eV off for electrons, against 0.64, and 0.87 for holes, against 0.92. Without silica, both were about twice as far off as predicting no change. Against internal photoemission, the conduction edges of insulators other than silica lay 0.5 eV too low on silicon, on average, and 0.5 eV too high on germanium. Barriers for holes were 0.7 eV too high on average, and Al₂O₃'s and HfO₂'s on silicon 0.9 to 2.3 eV too high. Nine of the alloy channels weren't compared, SiGe among them. The channel's gap, which the barrier for electrons subtracts, is unchecked, as are the density, the permittivity and the bonds.", "properties": {}}, "caveats": ["The potential feels no long-range field, and it sets where the ions near the interface end up, and so the interface's dipole. Melting eight pairs again in r²SCAN moved their mean barriers by up to 0.7 eV, and the standard errors leave that out.", "A stack has a gap if r²SCAN gives it over 0.3 eV at its one k-point. The others are averaged in, and the mean is unsound if they are the majority.", "By our own rule, a cell is partly crystallised if its cations' strongest Bragg peak is over half a perfect crystal's. Glassy ones have 0.15 to 0.4 of it, and some lie between.", "The hybrid's gaps of these glasses can miss those of real films by about 2 eV either way. Silica's is 9.9 eV against a measured 8.9 (Afanas'ev and Stesmans, 2000)."], "against_photoemission": "This very pair wasn't compared. In the check's Al₂O₃ on Ge, the insulator's conduction edge over the channel's valence edge is 0.58 eV above one group's measured value, and the barrier for holes is 0.48 eV above what follows from that group's gap of the insulator. This design may miss by another amount.", "percent_of_stacks_with_a_gap": 100.0, "channel_gap_ev": 0.618, "values": {"electron_barrier_ev": 2.31, "hole_barrier_ev": 3.56, "insulator_gap_ev": 6.488, "density_g_cm3": 4.99, "optical_permittivity": 3.123}, "standard_errors_of_sampling": {"electron_barrier_ev": 0.142, "hole_barrier_ev": 0.121, "insulator_gap_ev": 0.125, "density_g_cm3": 0.062, "optical_permittivity": 0.029}, "standard_deviation_between_stacks_ev": 0.322, "with_the_glass_edges_from": {"r2scan": {"electron_barrier_ev": 1.518, "hole_barrier_ev": 2.205}, "hse06": {"electron_barrier_ev": 1.881, "hole_barrier_ev": 2.977}, "dielectric_dependent_pbe0_at_rest": {"electron_barrier_ev": 2.502, "hole_barrier_ev": 3.815}}, "partly_crystallised_but_counted_with_the_rest": {"stacks": "0 of 10", "cells_of_the_glass": "0 of 6"}, "definitions": "The barrier for holes is the channel's valence edge less the insulator's, and that for electrons is the insulator's conduction edge less the channel's. By our own rule, the glass's valence edge passes over one filled level for every 20 anions, which in oxides usually puts it 0.2 to 0.7 eV under the highest, and with nitrogen can put it further. Its conduction edge passes over up to as many empty levels that are spread over fewer than ten atoms.", "run_times": ["r²SCAN and HSE06 on the channel's crystal in our DFT code (8 atoms): 44 s on 16 vCPUs (Intel Xeon).", "melt, quench and vibrations of the glass with PET-MAD, 6 runs (110 atoms): 2,132 to 2,252 s each on 4 vCPUs (AMD EPYC).", "r²SCAN relaxation of the glass in our DFT code, 6 runs (110 atoms): 205 to 323 s each on 16 vCPUs (AMD EPYC, Intel Xeon).", "levels of the glass in our DFT code, once with HSE06 and twice with dielectric-dependent PBE0, 6 runs (110 atoms): 183 to 778 s each on 16 vCPUs (AMD EPYC, Intel Xeon).", "melt and quench of the insulator on the channel with PET-MAD, 10 runs (243 atoms): 1,032 to 1,824 s each on 16 vCPUs (AMD EPYC).", "r²SCAN relaxation of the stack in our DFT code, 10 runs (243 atoms): 218 to 941 s each on 16 vCPUs (AMD EPYC, Intel Xeon)."]}